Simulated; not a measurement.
{"formula": "BaMnB2O5", "space_group": "P2_1/c", "property": "surface energy and band edges", "of": {"face": "(1 0 0)", "termination": "O, with Ba at 0.86 Å beneath it as cut"}, "method": {"name": "r²SCAN+U (U = 1.7 eV on Mn) on a slab, with HSE06 for the band edges that are marked so", "program": "dft", "known_error": "Magnets with a gap are untested, and on ten faces of other crystals ionisation energies were on average 0.8 eV too low in r²SCAN and 0.4 eV off in HSE06, and up to 1.7 and 1.1 too low. No slab in those tests had a U."}, "notes": ["The slab was started in the crystal's magnetic order, and no other was tried at the face.", "The band edges are the crystal's own, and leave out the face's states in the gap.", "The moments are sizes, for each element's outermost atoms, however deep those lie. Each is within a sphere whose radius is about 0.4 of its atom's shortest bond, so a change in that bond at the face changes the value by that alone.", "The cut breaks 21.2 Ba–O (2.78 to 2.91 Å) bonds per nm², for the two new faces together.", "With a U, the d or f electrons at a face may have several states, and no other was sought.", "The slab is bare and stoichiometric. A learned potential (PET-OMat) chose its cut and starting positions, from which r²SCAN+U relaxed it, with its middle held. A reconstruction may have been missed.", "The remaining notes are on the crystal's structure and ground state.", "In our tests on oxides of divalent Mn or Ni, the gap in r²SCAN with a U was mostly too narrow, by up to 1.8 eV.", "r²SCAN+U can choose the wrong magnetic order, or give one to a crystal that really has none."], "caution": "Some of these results are doubtful; see the notes after them.", "structure": {"cell": {"a": 8.294, "b": 8.668, "c": 6.524, "beta": 92.74}, "sites": [["Ba", "4e", 0.1493, 0.0804, 0.224], ["Mn", "4e", 0.4681, 0.6882, 0.4702], ["B", "4e", 0.1792, 0.7171, 0.146], ["B", "4e", 0.2955, 0.0509, 0.6985], ["O", "4e", 0.0455, 0.7019, 0.594], ["O", "4e", 0.1737, 0.5538, 0.1233], ["O", "4e", 0.3232, 0.7183, 0.7188], ["O", "4e", 0.3305, 0.1693, 0.5724], ["O", "4e", 0.3608, 0.0299, 0.8906]], "relaxed_in": "r²SCAN+U (U = 1.7 eV on Mn)", "starting_structure": "a calculated one from the Materials Cloud three-dimensional crystals database, as copied in the data set Massive Atomic Diversity", "slab": {"atoms": 108, "thickness_A": 24.9, "surface_cell": {"a": 6.52, "b": 8.67, "gamma": 90.0}}}, "values": {"surface_energy_J_per_m2": 0.86, "ionisation_energy_eV": 3.28, "electron_affinity_eV": 0.05, "ionisation_energy_hse06_eV": 3.96, "electron_affinity_hse06_eV": -0.3, "gap_at_face_eV": 2.52, "empty_surface_states_below_conduction_bottom_eV": 0.71, "tensile_surface_stress_averaged_over_directions_N_per_m": -1.2, "outer_atoms_move_out_from_slab_middle_A": {"O": -0.27}, "moment_within_spheres_of_topmost_atoms_μB": {"Mn": 4.11}, "their_moment_within_spheres_in_the_crystal_μB": {"Mn": 4.13}}, "ground_state": {"method": "r²SCAN+U", "program": "dft", "energy_above_hull_meV_per_atom": 0, "magnetic_order": "antiferromagnetic"}, "notes_on_the_results": {"notes": ["Relaxing moves O atoms by up to 1.0 Å, so the values are of a face that has rearranged, and may no longer end as it was cut.", "The lowest of the face's empty states lies only 0.76 eV under the vacuum level, and so may reach well outside the face."]}, "run_times": {"this_property": ["The learned potential PET-OMat, first guess at the structure, which DFT may not use (36 atoms): 10 s on 4 vCPUs (AMD EPYC).", "The learned potential PET-OMat, screening and relaxations of candidate slabs, 4 runs: from 1.9 min (at most 96 atoms, 1 face) to 20 min (at most 200 atoms, 8 faces) on 16 vCPUs (AMD EPYC), summing to 34 min.", "r²SCAN+U relaxation in a fixed cell, 6 runs (spin-polarised, cell with vacuum): from 51 s (72 atoms, 4 k-points, 7 steps) to 4.8 min (180 atoms, 4 k-points, 8 steps) on 16 vCPUs (AMD EPYC), summing to 12 min.", "r²SCAN+U single point, 12 runs (spin-polarised): from 18 s (36 atoms, 24 k-points) to 2.9 min (180 atoms, 4 k-points, cell with vacuum) on 16 vCPUs (AMD EPYC), summing to 13 min.", "r²SCAN+U single point with band energies, 5 runs (spin-polarised): from 11 s (36 atoms, 12 k-points, bands at 1 k-point) to 7.1 min (180 atoms, 4 k-points, bands at 14 k-points, cell with vacuum) on 16 vCPUs (AMD EPYC), summing to 15 min.", "HSE06 single point with band energies (36 atoms, 12 k-points, bands at 1 k-point, spin-polarised): 29 s on 16 vCPUs (AMD EPYC).", "HSE06 single point, 3 runs (4 k-points, spin-polarised, cell with vacuum): from 2.5 min (72 atoms) to 8.5 min (108 atoms) on 16 vCPUs (AMD EPYC), summing to 14 min.", "Together these used 24 vCPU-hours.", "These runs were for 3 cuts of its faces together."]}}